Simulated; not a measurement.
{"formula": "Pd3Au4Zn2", "space_group": "C2/m", "property": "Bader charges", "method": {"name": "r²SCAN, with Bader's analysis of the density", "program": "our DFT code", "known_error": "In our tests on over 100 crystals, our DFT code's and VASP's mean charges of an element differed by 0.01 e in the median, and by about 0.3 e at most, in perchlorates, where our DFT code's match a calculation with all the electrons."}, "notes": ["Sites are numbered by element in the order of the structure's list, and are given only where an element's atoms differ by 0.05 e or more.", "A Bader charge is not an oxidation state: in a salt it's usually smaller, and in an alloy it also counts how the atoms share the space.", "Our own script averages the atoms' charges, and gives any maximum of the density on a bond between two like atoms of a non-metal or metalloid to those atoms.", "Electrons between the atoms, as in an electride, count as an atom's unless the density has a maximum there.", "The values leave out spin–orbit coupling."], "values": {"mean_charges_e": {"Pd": -0.1, "Au": -0.22, "Zn": 0.58}, "charges_of_unlike_sites_e": {"Pd1": -0.16, "Pd2": -0.07, "Au1": -0.25, "Au2": -0.18}, "mean_basin_volumes_Å3": {"Pd": 15.7, "Au": 19.1, "Zn": 11.9}}, "structure": {"cell": {"a": 15.963, "b": 2.85, "c": 6.613, "beta": 101.86}, "sites": [["Pd", "2a", 0, 0, 0], ["Pd", "4i", 0.1143, 0, 0.384], ["Au", "4i", 0.2737, 0, 0.2822], ["Au", "4i", 0.4479, 0, 0.3069], ["Zn", "4i", 0.3556, 0, 0.9276]], "relaxed_in": "r²SCAN", "starting_structure": "a calculated one from the Alexandria database"}, "ground_state": {"method": "r²SCAN", "program": "our DFT code", "energy_above_hull_meV_per_atom": 97, "magnetic_order": "none"}, "run_times": {"this_property": ["Our DFT code, r²SCAN single point with Bader charges (9 atoms, 756 k-points): 43 s on 16 vCPUs (Intel Xeon)."]}}